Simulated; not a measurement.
{"formula": "KNa2O(OH)", "space_group": "I4mm", "property": "point defect", "of": {"defect": "interstitial H"}, "method": {"name": "HSE06 supercell at one k-point, with the atoms held where r²SCAN left them after a search in PBEsol, and corrected for its size", "program": "VASP 6.6.1, with our DFT code for the band gap and the permittivities, and pydefect 0.10.1 for the correction", "known_error": "Hydrogen's levels were 0.09 eV from measured ones on average in eight semiconductors, though in wide gaps it came out deep where a shallow state is also seen."}, "notes": ["Charges from +1 to −1 were calculated, in a supercell of 54 atoms whose images lie 9.8 Å apart. There, at one mean-value k-point, away from Γ, VASP relaxed eleven defect structures with PBEsol, and then, with r²SCAN, the best at each charge that the defect held. A relaxation stops, often at its first step in the second functional, once it is predicted to gain under 4 meV more in the first or 8 meV in the second, and that gain is counted. One that runs out of steps may have up to 50 meV left. The size correction (after Kumagai and Oba) uses a static permittivity of 8.2 to 14.2 by axis.", "Only its likeliest places were calculated, so a lower one may have been missed. Only the nearest neighbours are listed, so longer bonds may be left out.", "The remaining notes are on the crystal's structure and ground state.", "The gap in r²SCAN is typically 20 to 30% too narrow, by our tests."], "caution": "Some of these results are doubtful; see the notes after them.", "structure": {"cell": {"a": 3.901, "c": 10.448}, "sites": [["K", "2a", 0, 0, 0], ["Na", "4b", 0, 0.5, 0.2416], ["O", "2a", 0, 0, 0.364], ["O", "2a", 0, 0, 0.6302], ["H", "2a", 0, 0, 0.4601]], "relaxed_in": "r²SCAN", "starting_structure": "a calculated one, made by putting other elements into a structure from the Materials Project or the Crystallography Open Database and relaxing it with the learned potential PET-OMat"}, "values": {"host_band_gap_eV": 3.84, "stable_charges": null, "transition_levels": [{"charges": "+1/-1", "above_valence_band_eV": null, "below_conduction_band_eV": null}]}, "ground_state": {"method": "r²SCAN", "program": "our DFT code", "energy_above_hull_meV_per_atom": 41, "magnetic_order": "none"}, "notes_on_the_results": {"notes": ["VASP then ran HSE06 on two of the defect's structures and on the perfect cell, with the atoms held. Those are the states that were stable in r²SCAN or might become so, and the hybrid hasn't tested any other charge. The valence-band top is the perfect cell's highest level, moved by r²SCAN's step from its k-point to the true top, and the gap of 3.8 eV is HSE06's by our DFT code.", "As the Fermi level rises through the gap, the defect's charge seems to go from +1 to −1. (+1/−1) isn't settled: at a charge of 0, the search for a trapped electron found only one that has at most a quarter of its orbital on any one atom, and whose depth this method can't give. Such a carrier can still be a small polaron that one atom shares with its neighbours. By r²SCAN or r²SCAN+rVV10, with the self-interaction taken out, most that we examined had over two thirds of their orbital on seven atoms. Whatever that state's energy, the charges +1 and −1 cross 3.28 eV above the valence-band top and 0.56 eV below the conduction-band bottom, so the donor level is at least that deep. The charge of −1 may not be stable at all, since the state at a charge of 0 may lie lower.", "Counting from the valence-band top, the study from r²SCAN's energies, in the same gap, has (+1/−1) unsettled at 3.14 eV.", "At a charge of +1, it has 1 O at 0.97 Å, and one H atom has moved 0.7 Å away from it. At a charge of −1, it has 4 Na at 2.10 Å, 1 K at 2.20 Å and 1 O at 2.47 Å.", "HSE06 often makes so wide a gap too narrow, by a few tenths of an eV or, in the widest, by over 2 eV, so levels may lie further from one edge or both than is given, and one just inside the true gap may be missed."]}, "run_times": {"this_property": ["Our DFT code, r²SCAN single point (6 atoms, 128 k-points): 5 s on 4 vCPUs (Intel Xeon).", "Our DFT code, HSE06 single point with band energies, 2 runs (6 atoms, 147 k-points): 2.6 min (bands at 2 k-points) and 2.7 min (bands at 1 k-point) on 16 vCPUs (Intel Xeon).", "Our DFT code, r²SCAN single point with band energies (6 atoms, 243 k-points, bands at 4 k-points): 5 s on 4 vCPUs (Intel Xeon).", "Our DFT code, r²SCAN DFPT Γ-point phonons, permittivity and Born charges with their ground state (6 atoms, 128 k-points, further k-points of its own for the field's response): 17 s on 4 vCPUs (Intel Xeon).", "pydefect, finite-size charge corrections, 18 runs: 2 to 4 s each on 4 vCPUs (AMD EPYC), summing to 48 s.", "Its runs, timed or not, include those on the perfect crystal, and the semilocal search for the defect's structures."]}}